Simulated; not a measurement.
{"formula": "NbWCr4", "space_group": "F-43m", "property": "Bader charges", "method": {"name": "r²SCAN, with Bader's analysis of the density", "program": "our DFT code", "known_error": "In our tests on over 100 crystals, our DFT code's and VASP's mean charges of an element differed by 0.01 e in the median, and by about 0.3 e at most, in perchlorates, where our DFT code's match a calculation with all the electrons."}, "notes": ["A Bader charge is not an oxidation state: in a salt it's usually smaller, and in an alloy it also counts how the atoms share the space.", "Our own script averages the atoms' charges, and gives any maximum of the density on a bond between two like atoms of a non-metal or metalloid to those atoms.", "Electrons between the atoms, as in an electride, count as an atom's unless the density has a maximum there.", "The values leave out spin–orbit coupling.", "The remaining notes are on the crystal's structure and ground state.", "r²SCAN puts the magnetic metals Cr, Fe and Co too low in energy beside many of their compounds, so one that has been made can seem unstable, most of all where that element is among its competing phases."], "caution": "The crystal's structure or ground state is in some doubt; see the notes after the results.", "values": {"mean_charges_e": {"Nb": 0.93, "W": -0.35, "Cr": -0.15}, "mean_basin_volumes_Å3": {"Nb": 13.8, "W": 18.4, "Cr": 11.9}}, "structure": {"cell": {"a": 6.839}, "sites": [["Nb", "4a", 0, 0, 0], ["W", "4c", 0.25, 0.25, 0.25], ["Cr", "16e", 0.6248, 0.6248, 0.6248]], "relaxed_in": "r²SCAN", "starting_structure": "a calculated one from the Alexandria database"}, "ground_state": {"method": "r²SCAN", "program": "our DFT code", "energy_above_hull_meV_per_atom": 238, "magnetic_order": "ferromagnetic", "kind_of_order_is_decided_in_this_method": false}, "notes_on_the_results": {"notes": ["The remaining notes are on the crystal's structure and ground state.", "The magnetic order is undecided, since the lowest states are too close to rank with confidence. DFT often gives a metal weak moments that the real one lacks, so this one's may not be real.", "Spin–orbit coupling takes the ground state's largest spin moment from 0.18 to 0.11 μB."]}, "run_times": {"this_property": ["Our DFT code, r²SCAN single point with Bader charges (6 atoms, 10×10×10 k-mesh, spin-polarised): 61 s on 4 vCPUs (Intel Xeon)."]}}